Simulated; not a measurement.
{"series": "Core levels of the products of the adsorption of the compounds MCl3 on bare NiAl(110)", "what_changes": "the central atom M", "about": "These values are gathered from the members' own records, and the series may have further members that aren't given here. A pair of members is compared in the methods that have both. The methods disagree on it if two put it in opposite orders, each by more than any stated margin, and it's otherwise too close to tell if one is within that margin. Signs are counted likewise. A percentage is null where the mean size is within the margin. Agreement between methods doesn't show that they're right.", "quantities": [{"quantity": "Cl 2p3/2 binding energy from the Fermi level, in eV", "methods_and_checks": ["Plane-wave PAW DFT in VASP 6.6.1, as the difference of total energies with and without a core hole, corrected on a surface for the hole's periodic images. Each functional takes the same structure, which r²SCAN+rVV10 in our DFT code relaxed, mostly from a learned potential's proposal. Each element's binding energies are tied to one measured line, so the functionals' agreement on their size shows little, and it's their changes between members that test them. The runs have a frozen core, and on our test molecules r²SCAN's 2p shifts of Al, Si, P and S were on average 6 to 7% larger than all-electron PySCF's, by up to 0.6 eV, and some metals' were off by as large a share or more. A small shift whose initial- and final-state parts nearly cancel can be off by a larger one. A member with unlike atoms of an element gives the sort that its note names. Unless the quantity names an element, that atom can be of another element from one member to the next, as the one that binds comes first. Outside metals each face has its own zero, its vacuum level, so a change of binding energy between faces includes that of their potentials, and spectra wouldn't show it as it stands. Members can differ in their site and coverage, and their own records have the known errors."], "members": [{"member": "PCl3", "note": "2p3/2 of Cl, bonded to Al and 2 Ni of the surface; its sort is unchecked against measurements", "r²SCAN": 198.94, "RPBE": 198.97, "PBEsol": 199.02}, {"member": "GaCl3", "note": "2p3/2 of Cl, bonded to Al and 2 Ni of the surface; its sort is unchecked against measurements", "r²SCAN": 198.9, "RPBE": 198.93, "PBEsol": 198.98}], "agreement": {"margin": 0.1, "all methods": {"on_each_member's_sign": {"agree": 2, "disagree": 0}, "on_each_pair's_order": {"agree": 0, "disagree": 0, "too_close_to_tell": 1}}, "RPBE against r²SCAN": {"on_each_member's_sign": {"agree": 2, "disagree": 0}, "on_each_pair's_order": {"agree": 0, "disagree": 0, "too_close_to_tell": 1}, "mean_difference": 0.03, "mean_absolute_difference_as_percent_of_the_mean_size": 0.0, "mean_absolute_difference_in_changes_between_members_as_percent_of_their_mean_size": null}, "PBEsol against r²SCAN": {"on_each_member's_sign": {"agree": 2, "disagree": 0}, "on_each_pair's_order": {"agree": 0, "disagree": 0, "too_close_to_tell": 1}, "mean_difference": 0.08, "mean_absolute_difference_as_percent_of_the_mean_size": 0.0, "mean_absolute_difference_in_changes_between_members_as_percent_of_their_mean_size": null}}}, {"quantity": "shift from the substrate's own line, of a surface atom that the species has changed, in eV", "methods_and_checks": ["Plane-wave PAW DFT in VASP 6.6.1, as the difference of total energies with and without a core hole, corrected on a surface for the hole's periodic images. Each functional takes the same structure, which r²SCAN+rVV10 in our DFT code relaxed, mostly from a learned potential's proposal. Each element's binding energies are tied to one measured line, so the functionals' agreement on their size shows little, and it's their changes between members that test them. The runs have a frozen core, and on our test molecules r²SCAN's 2p shifts of Al, Si, P and S were on average 6 to 7% larger than all-electron PySCF's, by up to 0.6 eV, and some metals' were off by as large a share or more. A small shift whose initial- and final-state parts nearly cancel can be off by a larger one. A member with unlike atoms of an element gives the sort that its note names. Unless the quantity names an element, that atom can be of another element from one member to the next, as the one that binds comes first. Outside metals each face has its own zero, its vacuum level, so a change of binding energy between faces includes that of their potentials, and spectra wouldn't show it as it stands. Members can differ in their site and coverage, and their own records have the known errors."], "members": [{"member": "PCl3", "note": "2p3/2 of surface Al bonded to 6 Ni and 4 Al, and to Cl of the species; its sort is unchecked against measurements", "r²SCAN": 0.38, "RPBE": 0.35, "PBEsol": 0.37}, {"member": "GaCl3", "note": "2p3/2 of surface Ni bonded to 6 Al and 4 Ni, and to Ga of the species; its sort is unchecked against measurements", "r²SCAN": 0.27, "RPBE": 0.23, "PBEsol": 0.22}], "agreement": {"margin": 0.1, "all methods": {"on_each_member's_sign": {"agree": 2, "disagree": 0}, "on_each_pair's_order": {"agree": 1, "disagree": 0}}, "RPBE against r²SCAN": {"on_each_member's_sign": {"agree": 2, "disagree": 0}, "on_each_pair's_order": {"agree": 1, "disagree": 0}, "mean_difference": -0.035, "mean_absolute_difference_as_percent_of_the_mean_size": 10.8, "mean_absolute_difference_in_changes_between_members_as_percent_of_their_mean_size": 9.1}, "PBEsol against r²SCAN": {"on_each_member's_sign": {"agree": 2, "disagree": 0}, "on_each_pair's_order": {"agree": 1, "disagree": 0}, "mean_difference": -0.03, "mean_absolute_difference_as_percent_of_the_mean_size": 9.2, "mean_absolute_difference_in_changes_between_members_as_percent_of_their_mean_size": 36.4}}}]}